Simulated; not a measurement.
{"formula": "RhPSe", "space_group": "P2_1/c", "property": "refractive index and optical absorption", "method": {"name": "r²SCAN by independent particles, moved to HSE06's gap, without excitons, local fields, phonons or spin–orbit coupling", "program": "dft", "known_error": "In our tests on 54 crystals with direct gaps over 1.2 eV, it missed the refractive index measured below the gap by 3% on average, while Abbe numbers were about a quarter too high, and absorption near the edge was often only half the measured."}, "notes": ["The onsets share the error of HSE06's gap. In our tests on 13 compounds of Ru, Rh or Os without moments, to which it gave under 2.3 eV, HSE06's gap was always wider than the measured one, by 0.35 eV on average.", "Coordinates of k are in the reciprocal axes of the conventional cell."], "structure": {"cell": {"a": 6.047, "b": 5.832, "c": 5.96, "beta": 103.38}, "sites": [["Rh", "4e", 0.2316, 0.0166, 0.244], ["P", "4e", 0.138, 0.1185, 0.856], ["Se", "4e", 0.3415, 0.619, 0.1611]], "relaxed_in": "r²SCAN", "starting_structure": "a calculated one from the Alexandria database"}, "values": {"refractive_index_at_long_wavelengths": 3.99, "electronic_permittivity": 15.9, "refractive_index_at_589_nm": 4.97, "refractive_index_at_589_nm_by_polarisation": {"nearly perpendicular to the bc plane": 4.64, "along b": 5.03, "at 3° from c": 5.29}, "birefringence_at_long_wavelengths": 0.202, "birefringence_at_589_nm": 0.645, "abbe_number": null, "onset_of_direct_absorption_at_1_per_μm_eV": 1.56, "onset_above_band_gap_eV": 0.62, "onset_of_direct_absorption_at_10_per_μm_eV": 1.88, "direct_absorption_at_589_nm_per_μm": 26, "efficiency_of_an_ideal_solar_cell_0.5_μm_thick_by_direct_absorption_percent": 15.7}, "ground_state": {"method": "r²SCAN", "program": "dft", "energy_above_hull_meV_per_atom": 22, "magnetic_order": "none"}, "notes_on_the_results": {"notes": ["Every transition is moved up by 0.47 eV, which makes the least direct gap 1.54 eV, as in HSE06. The band gap in HSE06 is 0.94 eV, and without phonons nothing is absorbed between the two.", "The transition across r²SCAN's least direct gap, at a point near k = (0.49, 0, −0.35), is allowed: its Kane energy 2|p|²/m is 1.09 eV, as a mean over polarisations.", "Some polarisation reaches 1 per μm at 1.54 eV, and at 1.68 eV all of them do, a spread of 0.14 eV. The first polarisation lies at 37° from a and the last at 49° from c, 89° apart.", "Up to 9 eV, the mean ε₂, smoothed by 0.1 eV, has a peak of 21 at 4.2 eV.", "Light of 589 nm lies above the direct gap, so the index there is the real part of a complex one, which we haven't tested and which can change fast with the wavelength. The mean index doesn't rise from 656 nm to 486, where it is 5.16 and 4.91, so it has no Abbe number.", "Sunlight (AM1.5G) offers 51.4 mA/cm² above the band gap of 0.94 eV, of which a film 500 nm thick on a mirror, with no reflection at its front, absorbs 26.7 by direct transitions. With only the radiative loss of a perfect absorber with that gap, a film's efficiency would be 15.7%. With so indirect a gap a real film also absorbs with a phonon's help, as silicon does, and could be far more efficient.", "The remaining notes are on the crystal's structure and ground state.", "The crystal lies 22 meV per atom above another structure of this formula, one from Alexandria in space group Pca2_1.", "At its size, the gap in r²SCAN is typically 20 to 40% too narrow, by our tests, and can be under half the real one."]}, "run_times": {"this_property": ["HSE06 single point with band energies (12 atoms, 80 k-points, bands at 9 k-points): 17 s on 16 vCPUs (AMD EPYC).", "HSE06 single point (12 atoms, 80 k-points): 14 s on 16 vCPUs (AMD EPYC).", "r²SCAN single point with independent-particle optics (12 atoms, 150 k-points, 75-point k-mesh for the optics, 138 bands, k·p interpolation between the k-points): 1.9 min on 4 vCPUs (Intel Xeon).", "r²SCAN single point with independent-particle optics (12 atoms, 150 k-points, 1 k-point for the optics, 37 empty bands): 47 s on 4 vCPUs (Intel Xeon).", "Together these used 19 vCPU-minutes."]}}